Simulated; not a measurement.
{"subject": "A step of wet etching: the Ge–Ge bond of GeH–Ge at a corner of a ten-atom cage cut from germanium and capped with H, as on a (111) face, attacked in water by F⁻, with 3 further water molecules", "context": "The cluster is a free molecule that stands for one site of germanium, with no lattice to hold it. The etchant is met in ammonium fluoride and buffered HF. Clusters and etchants are crossed systematically, so this needn't be a workable etch, and one step's rate isn't a film's etch rate.", "cluster_smiles": "[GeH2]1[GeH]2[GeH2][GeH]3[GeH2][GeH]1[GeH2][GeH:1]([GeH2]2)[GeH2:2]3", "etchant_smiles": "[F-:3]", "numbered_atoms": "1 is the centre, 2 leaves it, and 3 or an atom like it attacks. Protons on N, O, S and halogens are free to move, so the names are of the starting forms.", "total_charge": -1, "method": {"search": "A learned potential (OrbMol-v2), with a correction for the solvent that we fitted to DFT, searched at random for the complexes, intermediates and saddles, with protons passing directly or by way of the other molecules. It kept only paths on which the named etchant breaks the named bond, though a water may bind the centre too, and which leave the cluster's other bonds whole. So an attack by another of the molecules, on another bond or on a capping group may be faster. Most of that search ran on a quicker network that we taught to copy the potential, which then refined the lowest. All structures are closed shells, so no path by way of radicals, or of the solid's own electrons and holes, was searched.", "structures_and_vibrations": "B3LYP-D4 in PySCF, in a C-PCM continuum of water with SMD's radii (but at least 2 Å for metals), then converged the lowest candidates, followed each saddle downhill to both its ends by relaxations in short steps, and gave the vibrations, by differences of its forces. Its basis is def2-SVP on H to F, and def2-TZVP on heavier atoms without the main groups' f functions, with diffuse functions on N, chalcogens and halogens. Every structure, vibration and energy here is from DFT or beyond. ", "energies": "Final energies are single points by PySCF, in the def2-TZVPD basis with density fitting, in SMD's continuum of water at 25 °C, with SMD18's radii for Br and I and at least 2 Å for each metal. Elements past Kr have def2's scalar-relativistic core potentials, and there is no other relativity, no spin–orbit coupling and no counterpoise correction. The second continuum is C-PCM, with 1.2 times the van der Waals radii (1.32 Å for H, and at least 2.4 Å for metals) and no surface tensions. The values in a vacuum are on the same structures. There most ions with two or more negative charges don't bind their last electrons, which only the basis holds in.", "charges_and_bond_orders": "Charges, Wiberg's bond orders (both in intrinsic atomic orbitals) and frontier levels are ωB97M-V's in SMD. Atoms are numbered by their lines in that point's own structure, and angles are in degrees.", "free_energies": "A free energy adds to each method's energy the zero-point and thermal terms of a rigid rotor and harmonic oscillator, with Grimme's free-rotor entropy for soft modes, at 1 mol/L. Each state is the lowest arrangement that was found for it, with no symmetry number or entropy of conformers, so values are for one bond. Changes of conformer and of hydrogen bonds, the moves of protons away from an intermediate's centre or within the reactants' and products' complexes, and a metal's uptake of water are all taken to be fast.", "barriers_and_rates": "The barrier is the largest rise in free energy along the path, from the separate reactants, their complex, or any intermediate that is reached before that rise's top. B3LYP-D4, with estimated thermal terms, judges which minima off the path are so reached. But where such a minimum seemed deep enough to raise the barrier, and its way in lay within about 30 kJ/mol of that top, ωB97M-V at 25 °C settles it for all methods. Every method's barrier is along the path that is lowest by ωB97M-V, which needn't be its own lowest. Rates are Eyring's, with no tunnelling or recrossing. The continuum is that of pure water at 25 °C at every temperature, which is a rough stand-in for a hot or concentrated bath, and its own entropy is counted in the energy. Bringing molecules together costs a gas's entropy here, so a barrier from the separate reactants probably grows too fast with temperature, by roughly 15 kJ/mol in 100 K, and these rates give no reliable activation energy."}, "known_errors": "These calculations missed their check against measurements, in every method. On 31 measured rates of molecules in water, ωB97M-V's barriers are 13 kJ/mol (17%) off on average, which is over a hundredfold in rate. It orders 49 of 53 clearly different pairs of molecules' rates rightly, but its differences are about as far off as the measured ones are large. Against 19 etch rates of Si, Ge and their compounds, each taken as one site's barrier, it's 27 kJ/mol (30%) off, and orders only 16 of 21 clear pairs rightly, so it doesn't predict selectivities. Its 22 activation energies are 30 kJ/mol (51%) too low on average. No molecule tested an oxidation, fluoride's attack on Si, or any bond of Si or Ge but Si–O, and nothing tested HfO₂, ZrO₂, a low-k film or any III–V compound but AlN. For bonds of Ge, ωB97M-V rightly makes SiGe slower than Si in TMAH, but with a barrier 40 kJ/mol (46%) too high. That of Ge in H₂O₂ is 57 (83%) too high, which wrongly makes it slower than Si there, though it really etches far faster. In our own tests, three new searches in place of the one, with an earlier and less thorough way of following them up, moved 102 barriers by 4 kJ/mol (6%) on average, 13 of them by over 10, and by at most 26. Converging and vibrating the structures again in a triple-zeta basis on every atom moved 21 smaller cases' barriers by 1.2 kJ/mol (1.4%) on average, and by at most 4. The forces leave out the grid's response. Adding it, on a finer grid, moved 34 structures' free energies by 0.3 kJ/mol on average (0.4% of a typical barrier), and by at most 3.", "separate_reactants": {"about": "The zero of every level is the cluster alone at 1 mol/L, and the etchant together with its waters at 1 mol/L, each in the continuum.", "cluster": {"centre": "Ge8", "centre's_charge": 0.04, "centre's_neighbours": [{"atoms": "Ge8–Ge10", "group": "GeH₂(Ge), which leaves", "length_ang": 2.441, "bond_order": 0.98, "charge": 0.17}, {"atoms": "Ge8–Ge7", "group": "GeH₂(Ge)", "length_ang": 2.441, "bond_order": 0.98, "charge": 0.17, "angle_from_the_leaving_atom": 109}, {"atoms": "Ge8–Ge9", "group": "GeH₂(Ge)", "length_ang": 2.441, "bond_order": 0.98, "charge": 0.17, "angle_from_the_leaving_atom": 109}, {"atoms": "Ge8–H22", "group": "H", "length_ang": 1.553, "bond_order": 0.96, "charge": -0.06, "angle_from_the_leaving_atom": 110}], "highest_filled_eV": -8.899, "lowest_empty_eV": 0.932}, "etchant_with_its_waters": {"molecules": "F⁻ + 3 H₂O", "highest_filled_eV": -11.043, "imaginary_modes_counted_as_real_per_cm": ["44i"]}}, "mechanism": "direct: no adduct of the new group was found to lie on the path", "lowest_path_found": [{"point": "the reactants' complex", "molecules": "Ge₁₀H₁₆ + F⁻ + 3 H₂O", "free_energy_at_25_C_kJ_per_mol": {"ωB97M-V": 29.2, "PBE0-D3(BJ)": 29.4, "r²SCAN-D4": 29.1, "LC-ωPBE-D3(BJ)": 29.2, "ωB97M-V in C-PCM": 47.7}, "energy_without_thermal_terms_by_ωB97M-V_kJ_per_mol": -33.1, "centre": "Ge8", "centre's_charge": 0.03, "centre's_neighbours": [{"atoms": "Ge8–Ge10", "group": "GeH₂(Ge), which leaves", "length_ang": 2.442, "bond_order": 0.98, "charge": 0.17}, {"atoms": "Ge8–Ge7", "group": "GeH₂(Ge)", "length_ang": 2.44, "bond_order": 0.98, "charge": 0.17, "angle_from_the_leaving_atom": 108}, {"atoms": "Ge8–Ge9", "group": "GeH₂(Ge)", "length_ang": 2.44, "bond_order": 0.98, "charge": 0.17, "angle_from_the_leaving_atom": 108}, {"atoms": "Ge8–H26", "group": "H", "length_ang": 1.553, "bond_order": 0.96, "charge": -0.06, "angle_from_the_leaving_atom": 110}]}, {"point": "held point 1", "what": "No lower saddle was found for this part, in which Ge8–F11 forms and Ge8–Ge10 breaks. In its place this is the structure relaxed with Ge8–Ge10 held apart, from which DFT falls to the bonded side when it's let go.", "force_left_on_that_bond_eV_per_ang": 0.11, "free_energy_at_25_C_kJ_per_mol": {"ωB97M-V": 141.9, "PBE0-D3(BJ)": 157.0, "r²SCAN-D4": 146.5, "LC-ωPBE-D3(BJ)": 176.7, "ωB97M-V in C-PCM": 144.1}, "energy_without_thermal_terms_by_ωB97M-V_kJ_per_mol": 79.2, "centre": "Ge8", "centre's_charge": 0.59, "centre's_neighbours": [{"atoms": "Ge8–Ge10", "group": "GeH₂(Ge), which leaves", "length_ang": 4.396, "bond_order": 0, "charge": -0.42}, {"atoms": "Ge8–Ge7", "group": "GeH₂(Ge)", "length_ang": 2.448, "bond_order": 0.96, "charge": 0.15, "angle_from_the_leaving_atom": 72}, {"atoms": "Ge8–Ge9", "group": "GeH₂(Ge)", "length_ang": 2.449, "bond_order": 0.96, "charge": 0.16, "angle_from_the_leaving_atom": 73}, {"atoms": "Ge8–F11", "group": "F", "length_ang": 1.87, "bond_order": 0.52, "charge": -0.57, "hydrogen_bonds_accepted": 2, "angle_from_the_leaving_atom": 165}, {"atoms": "Ge8–H26", "group": "H", "length_ang": 1.55, "bond_order": 0.94, "charge": -0.07, "angle_from_the_leaving_atom": 96}]}, {"point": "intermediate 1", "what": "an intermediate with the bond broken and a new group on the centre", "molecules": "Ge₁₀H₁₆F⁻ + 3 H₂O", "free_energy_at_25_C_kJ_per_mol": {"ωB97M-V": 131.4, "PBE0-D3(BJ)": 136.6, "r²SCAN-D4": 126.8, "LC-ωPBE-D3(BJ)": 164.3, "ωB97M-V in C-PCM": 127.4}, "energy_without_thermal_terms_by_ωB97M-V_kJ_per_mol": 69.0, "centre": "Ge8", "centre's_charge": 0.5, "centre's_neighbours": [{"atoms": "Ge8–Ge10", "group": "GeH₂(Ge), which leaves", "length_ang": 3.574, "bond_order": 0.11, "charge": -0.26}, {"atoms": "Ge8–Ge7", "group": "GeH₂(Ge)", "length_ang": 2.445, "bond_order": 0.96, "charge": 0.17, "angle_from_the_leaving_atom": 88}, {"atoms": "Ge8–Ge9", "group": "GeH₂(Ge)", "length_ang": 2.443, "bond_order": 0.96, "charge": 0.17, "angle_from_the_leaving_atom": 90}, {"atoms": "Ge8–F11", "group": "F", "length_ang": 1.968, "bond_order": 0.4, "charge": -0.6, "hydrogen_bonds_accepted": 2, "angle_from_the_leaving_atom": 168}, {"atoms": "Ge8–H26", "group": "H", "length_ang": 1.544, "bond_order": 0.94, "charge": -0.07, "angle_from_the_leaving_atom": 75}], "imaginary_modes_counted_as_real_per_cm": ["43i"]}, {"point": "saddle 1", "what": "Between the two ends of its descents, Ge8–O13 forms and H33 moves from O13 to Ge10.", "unstable_mode_per_cm": "1473i", "that_mode_mostly_changes": ["O13–H33", "Ge10–H33"], "free_energy_at_25_C_kJ_per_mol": {"ωB97M-V": 160.2, "PBE0-D3(BJ)": 167.9, "r²SCAN-D4": 148.1, "LC-ωPBE-D3(BJ)": 177.6, "ωB97M-V in C-PCM": 149.5}, "energy_without_thermal_terms_by_ωB97M-V_kJ_per_mol": 111.9, "centre": "Ge8", "centre's_charge": 0.59, "centre's_neighbours": [{"atoms": "Ge8–Ge10", "group": "GeH₃(Ge), which leaves", "length_ang": 4.409, "bond_order": 0, "charge": -0.12}, {"atoms": "Ge8–Ge7", "group": "GeH₂(Ge)", "length_ang": 2.437, "bond_order": 0.96, "charge": 0.15, "angle_from_the_leaving_atom": 76}, {"atoms": "Ge8–Ge9", "group": "GeH₂(Ge)", "length_ang": 2.438, "bond_order": 0.96, "charge": 0.15, "angle_from_the_leaving_atom": 71}, {"atoms": "Ge8–F11", "group": "F", "length_ang": 2.033, "bond_order": 0.33, "charge": -0.67, "hydrogen_bonds_accepted": 1, "angle_from_the_leaving_atom": 143}, {"atoms": "Ge8–O13", "group": "OH", "length_ang": 2.129, "bond_order": 0.37, "charge": -0.77, "hydrogen_bonds_accepted": 2, "angle_from_the_leaving_atom": 40}, {"atoms": "Ge8–H26", "group": "H", "length_ang": 1.543, "bond_order": 0.93, "charge": -0.09, "angle_from_the_leaving_atom": 128}], "other_changing_bonds": [{"atoms": "Ge10–H33", "length_ang": 1.803, "bond_order": 0.59}, {"atoms": "O13–H33", "length_ang": 1.296, "bond_order": 0.35}]}, {"point": "the products' complex", "molecules": "Ge₁₀H₁₈OF⁻ + 2 H₂O", "free_energy_at_25_C_kJ_per_mol": {"ωB97M-V": 83.2, "PBE0-D3(BJ)": 104.7, "r²SCAN-D4": 86.8, "LC-ωPBE-D3(BJ)": 94.5, "ωB97M-V in C-PCM": 83.6}, "energy_without_thermal_terms_by_ωB97M-V_kJ_per_mol": 28.6, "centre": "Ge8", "centre's_charge": 0.62, "centre's_neighbours": [{"atoms": "Ge8–Ge10", "group": "GeH₃(Ge), which leaves", "length_ang": 4.638, "bond_order": 0, "charge": 0.28}, {"atoms": "Ge8–Ge7", "group": "GeH₂(Ge)", "length_ang": 2.437, "bond_order": 0.95, "charge": 0.15}, {"atoms": "Ge8–Ge9", "group": "GeH₂(Ge)", "length_ang": 2.44, "bond_order": 0.95, "charge": 0.13}, {"atoms": "Ge8–F11", "group": "F", "length_ang": 2.222, "bond_order": 0.22, "charge": -0.71, "hydrogen_bonds_accepted": 1}, {"atoms": "Ge8–O13", "group": "OH", "length_ang": 1.951, "bond_order": 0.55, "charge": -0.89, "hydrogen_bonds_accepted": 1}, {"atoms": "Ge8–H26", "group": "H", "length_ang": 1.542, "bond_order": 0.93, "charge": -0.1}]}], "barrier": {"at_25_C_kJ_per_mol": {"ωB97M-V": 160.2, "PBE0-D3(BJ)": 167.9, "r²SCAN-D4": 148.1, "LC-ωPBE-D3(BJ)": 177.6, "ωB97M-V in C-PCM": 149.5}, "range_over_the_methods_kJ_per_mol": 29.5, "that_range_as_percent_of_ωB97M-V's_barrier": 18, "by_ωB97M-V_it_runs": "from the separate reactants to saddle 1", "its_parts_by_ωB97M-V_kJ_per_mol": {"energy_in_a_vacuum": 8.4, "the_continuum": 103.5, "zero_point_energy": -9.3, "thermal_enthalpy": 0.4, "minus_T_times_entropy": 57.2}, "the_same_rise_by_the_structures'_B3LYP-D4_kJ_per_mol": 171.2}, "rates": [{"celsius": 25, "barrier_by_ωB97M-V_kJ_per_mol": 160.2, "log10_of_the_rate_per_second_with_1_mol_per_L_of_etchant": {"ωB97M-V": -15.3, "PBE0-D3(BJ)": -16.6, "r²SCAN-D4": -13.2, "LC-ωPBE-D3(BJ)": -18.3, "ωB97M-V in C-PCM": -13.4}, "log10_of_the_dilute_rate_constant_from_the_separate_reactants_by_ωB97M-V_L_per_mol_s": -15.3}, {"celsius": 80, "barrier_by_ωB97M-V_kJ_per_mol": 170.8, "log10_of_the_rate_per_second_with_1_mol_per_L_of_etchant": {"ωB97M-V": -12.4, "PBE0-D3(BJ)": -13.5, "r²SCAN-D4": -10.6, "LC-ωPBE-D3(BJ)": -15.0, "ωB97M-V in C-PCM": -10.8}}], "another_path": {"mechanism": "direct: no adduct of the new group was found to lie on the path", "points": ["the reactants' complex", "held point 1", "intermediate 1", {"point": "held point 2", "what": "No lower saddle was found for this part, in which Ge8–O13 forms. In its place this is the structure relaxed with Ge8–O13 held apart, from which DFT falls to the bonded side when it's let go.", "force_left_on_that_bond_eV_per_ang": 0.04, "free_energy_at_25_C_kJ_per_mol": {"ωB97M-V": 138.0, "PBE0-D3(BJ)": 152.0, "r²SCAN-D4": 143.7, "LC-ωPBE-D3(BJ)": 168.4, "ωB97M-V in C-PCM": 142.6}, "energy_without_thermal_terms_by_ωB97M-V_kJ_per_mol": 84.0, "centre": "Ge8", "centre's_charge": 0.6, "centre's_neighbours": [{"atoms": "Ge8–Ge10", "group": "GeH₂(Ge), which leaves", "length_ang": 4.7, "bond_order": 0, "charge": -0.39}, {"atoms": "Ge8–Ge7", "group": "GeH₂(Ge)", "length_ang": 2.447, "bond_order": 0.96, "charge": 0.15, "angle_from_the_leaving_atom": 66}, {"atoms": "Ge8–Ge9", "group": "GeH₂(Ge)", "length_ang": 2.446, "bond_order": 0.96, "charge": 0.15, "angle_from_the_leaving_atom": 68}, {"atoms": "Ge8–F11", "group": "F", "length_ang": 1.858, "bond_order": 0.54, "charge": -0.59, "hydrogen_bonds_accepted": 1, "angle_from_the_leaving_atom": 150}, {"atoms": "Ge8–O13", "group": "OH₂", "length_ang": 3.459, "bond_order": 0, "charge": -0.84, "hydrogen_bonds_accepted": 0, "angle_from_the_leaving_atom": 47}, {"atoms": "Ge8–H26", "group": "H", "length_ang": 1.548, "bond_order": 0.94, "charge": -0.08, "angle_from_the_leaving_atom": 111}]}, {"point": "intermediate 2", "what": "an intermediate with the bond broken and a new group on the centre", "molecules": "Ge₁₀H₁₈OF⁻ + 2 H₂O", "free_energy_at_25_C_kJ_per_mol": {"ωB97M-V": 137.0, "PBE0-D3(BJ)": 152.0, "r²SCAN-D4": 140.0, "LC-ωPBE-D3(BJ)": 168.3, "ωB97M-V in C-PCM": 127.3}, "energy_without_thermal_terms_by_ωB97M-V_kJ_per_mol": 76.1, "centre": "Ge8", "centre's_charge": 0.59, "centre's_neighbours": [{"atoms": "Ge8–Ge10", "group": "GeH₂(Ge), which leaves", "length_ang": 4.659, "bond_order": 0, "charge": -0.38}, {"atoms": "Ge8–Ge7", "group": "GeH₂(Ge)", "length_ang": 2.443, "bond_order": 0.96, "charge": 0.15, "angle_from_the_leaving_atom": 69}, {"atoms": "Ge8–Ge9", "group": "GeH₂(Ge)", "length_ang": 2.44, "bond_order": 0.96, "charge": 0.16, "angle_from_the_leaving_atom": 70}, {"atoms": "Ge8–F11", "group": "F", "length_ang": 1.937, "bond_order": 0.42, "charge": -0.63, "hydrogen_bonds_accepted": 1, "angle_from_the_leaving_atom": 143}, {"atoms": "Ge8–O13", "group": "OH₂", "length_ang": 2.387, "bond_order": 0.23, "charge": -0.75, "hydrogen_bonds_accepted": 0, "angle_from_the_leaving_atom": 44}, {"atoms": "Ge8–H26", "group": "H", "length_ang": 1.542, "bond_order": 0.94, "charge": -0.08, "angle_from_the_leaving_atom": 124}]}, {"point": "saddle 2", "what": "Between the two ends of its descents, H33 moves from O13 to Ge10.", "unstable_mode_per_cm": "1422i", "that_mode_mostly_changes": ["O13–H33", "Ge10–H33"], "free_energy_at_25_C_kJ_per_mol": {"ωB97M-V": 164.5, "PBE0-D3(BJ)": 172.9, "r²SCAN-D4": 152.4, "LC-ωPBE-D3(BJ)": 182.3, "ωB97M-V in C-PCM": 153.5}, "energy_without_thermal_terms_by_ωB97M-V_kJ_per_mol": 117.6, "centre": "Ge8", "centre's_charge": 0.6, "centre's_neighbours": [{"atoms": "Ge8–Ge10", "group": "GeH₃(Ge), which leaves", "length_ang": 4.315, "bond_order": 0, "charge": -0.1}, {"atoms": "Ge8–Ge7", "group": "GeH₂(Ge)", "length_ang": 2.438, "bond_order": 0.96, "charge": 0.15, "angle_from_the_leaving_atom": 77}, {"atoms": "Ge8–Ge9", "group": "GeH₂(Ge)", "length_ang": 2.435, "bond_order": 0.96, "charge": 0.15, "angle_from_the_leaving_atom": 74}, {"atoms": "Ge8–F11", "group": "F", "length_ang": 2.12, "bond_order": 0.28, "charge": -0.69, "hydrogen_bonds_accepted": 1, "angle_from_the_leaving_atom": 141}, {"atoms": "Ge8–O13", "group": "OH", "length_ang": 2.032, "bond_order": 0.46, "charge": -0.82, "hydrogen_bonds_accepted": 1, "angle_from_the_leaving_atom": 42}, {"atoms": "Ge8–H26", "group": "H", "length_ang": 1.544, "bond_order": 0.93, "charge": -0.09, "angle_from_the_leaving_atom": 133}], "other_changing_bonds": [{"atoms": "Ge10–H33", "length_ang": 1.785, "bond_order": 0.61}, {"atoms": "O13–H33", "length_ang": 1.318, "bond_order": 0.33}]}, "the products' complex"], "barrier_at_25_C_kJ_per_mol": {"ωB97M-V": 164.5, "PBE0-D3(BJ)": 172.9, "r²SCAN-D4": 152.4, "LC-ωPBE-D3(BJ)": 182.3, "ωB97M-V in C-PCM": 153.5}}, "net_reaction": {"about": "That bond's reaction with the neutral reagent, between separate molecules in the continuum with no explicit water, each at 1 mol/L but for water, which is pure. Against eight measured equilibria, ωB97M-V's net reactions are 28 kJ/mol (109%) too favourable for the four in which HF replaces a borate's OH, and 6 (47%) off on average for the rest. Against the NBS tables (Wagman et al., J. Phys. Chem. Ref. Data 11, Suppl. 2, 1982), ωB97M-V in SMD hydrates a lone HF 14 kJ/mol (43%) too weakly, and a water 4 kJ/mol (16%) too strongly, which by itself makes the side with HF too high.", "smiles": "F + [GeH2]1[GeH]2[GeH2][GeH]3[GeH2][GeH]1[GeH2][GeH]([GeH2]2)[GeH2]3 >> [F][GeH]1[GeH2][GeH]2[GeH2][GeH]([GeH3])[GeH2][GeH]([GeH2]1)[GeH2]2", "free_energy_at_25_C_kJ_per_mol": {"ωB97M-V": 12.4, "PBE0-D3(BJ)": 27.4, "r²SCAN-D4": 14.9, "LC-ωPBE-D3(BJ)": 18.9, "ωB97M-V in C-PCM": 21.7}, "energy_without_thermal_terms_by_ωB97M-V_kJ_per_mol": -13.3}, "starts_in_the_search": 9994, "series": ["MH–M′ in a ten-atom cage, as on a (111) face, in which what changes is the elements", "GeH–Ge at a corner of a ten-atom cage cut from germanium and capped with H, as on a (111) face with each etchant"], "structures_ang": {"the separate cluster": ["Ge -1.566 -1.722 1.579", "Ge -0.397 -2.368 -0.465", "Ge -1.221 -1.020 -2.326", "Ge -0.829 1.345 -1.867", "Ge -1.996 1.979 0.180", "Ge -1.174 0.641 2.050", "Ge 1.222 1.018 2.327", "Ge 2.399 0.383 0.285", "Ge 1.996 -1.979 -0.183", "Ge 1.566 1.723 -1.577", "H -3.085 -1.989 1.428", "H -1.077 -2.589 2.766", "H -0.651 -3.872 -0.757", "H -2.734 -1.277 -2.541", "H -0.509 -1.432 -3.639", "H -1.352 2.201 -3.052", "H -3.522 1.771 0.009", "H -1.782 3.486 0.470", "H -1.921 1.045 3.350", "H 1.754 0.193 3.526", "H 1.493 2.508 2.656", "H 3.922 0.628 0.463", "H 2.546 -2.853 0.972", "H 2.758 -2.403 -1.464", "H 1.837 3.226 -1.313", "H 2.324 1.357 -2.878"], "the reactants' complex": ["Ge 1.099 0.292 -2.035", "Ge 0.673 2.175 -0.543", "Ge -1.447 3.193 -1.205", "Ge -3.249 1.557 -1.004", "Ge -2.779 -0.353 -2.450", "Ge -0.662 -1.380 -1.794", "Ge -0.857 -2.134 0.519", "Ge -1.281 -0.227 1.980", "Ge 0.477 1.454 1.780", "Ge -3.395 0.798 1.313", "F 3.488 -1.803 1.182", "O 2.885 -3.213 -0.905", "O 2.144 -1.905 3.392", "O 4.318 0.547 0.468", "H 2.492 -0.327 -1.770", "H 1.117 0.802 -3.500", "H 1.817 3.217 -0.676", "H -1.360 3.708 -2.664", "H -1.750 4.426 -0.316", "H -4.594 2.211 -1.424", "H -3.930 -1.387 -2.352", "H -2.717 0.103 -3.930", "H -0.361 -2.592 -2.718", "H -2.046 -3.124 0.626", "H 0.404 -2.908 0.963", "H -1.377 -0.707 3.454", "H 0.109 2.677 2.658", "H 1.825 0.917 2.314", "H -4.555 -0.218 1.465", "H -3.727 1.994 2.241", "H 3.106 -2.664 -0.101", "H 2.333 -2.631 -1.448", "H 1.521 -1.165 3.345", "H 2.652 -1.857 2.533", "H 3.640 0.877 -0.139", "H 3.989 -0.356 0.740"], "held point 1": ["Ge 0.069 -1.437 1.401", "Ge 2.080 -0.997 0.091", "Ge 3.482 0.623 1.269", "Ge 2.351 2.779 1.571", "Ge 0.406 2.216 2.956", "Ge -1.105 0.659 1.829", "Ge -1.914 1.653 -0.251", "Ge -0.792 0.713 -2.213", "Ge 1.498 -0.149 -2.125", "Ge 1.756 3.907 -0.592", "F -1.764 -0.865 -2.463", "O -0.542 -3.430 -2.281", "O -2.627 -4.423 -0.664", "O -3.460 -1.797 -0.474", "H 0.490 -2.049 2.763", "H -0.841 -2.477 0.713", "H 2.851 -2.328 -0.125", "H 3.907 -0.028 2.616", "H 4.798 0.782 0.456", "H 3.291 3.531 2.581", "H 0.803 1.575 4.315", "H -0.415 3.484 3.323", "H -2.354 0.374 2.709", "H -1.709 3.182 -0.270", "H -3.425 1.387 -0.461", "H -1.138 1.436 -3.540", "H 1.567 -1.265 -3.197", "H 2.449 0.980 -2.578", "H 3.284 4.331 -0.861", "H 1.407 5.291 0.152", "H -0.871 -2.520 -2.391", "H -1.235 -3.860 -1.733", "H -3.002 -3.515 -0.556", "H -3.299 -4.916 -1.158", "H -3.106 -1.440 0.356", "H -2.887 -1.407 -1.166"], "intermediate 1": ["Ge 1.085 -0.757 2.233", "Ge -1.304 -1.247 2.200", "Ge -1.676 -3.518 1.380", "Ge -0.869 -3.717 -0.925", "Ge 1.550 -3.362 -0.762", "Ge 2.039 -1.098 0.016", "Ge 1.155 0.552 -1.551", "Ge -1.226 0.999 -1.213", "Ge -2.464 0.382 0.800", "Ge -1.899 -2.205 -2.646", "F -1.055 2.903 -0.743", "O 2.584 4.330 0.077", "O 0.622 4.729 -1.947", "O 0.493 3.186 1.452", "H 1.342 0.693 2.727", "H 1.795 -1.681 3.255", "H -1.871 -1.088 3.639", "H -1.011 -4.505 2.382", "H -3.201 -3.805 1.459", "H -1.022 -5.233 -1.282", "H 2.244 -3.549 -2.140", "H 2.252 -4.362 0.198", "H 3.576 -0.875 0.089", "H 1.930 1.885 -1.437", "H 1.323 0.048 -3.005", "H -2.057 1.299 -2.480", "H -3.845 -0.161 0.361", "H -2.723 1.687 1.596", "H -3.324 -2.189 -1.904", "H -1.392 -0.917 -1.759", "H 1.900 3.877 0.630", "H 3.141 3.611 -0.258", "H -0.023 4.078 -1.600", "H 1.369 4.661 -1.314", "H 0.681 2.292 1.779", "H -0.117 3.056 0.691"], "saddle 1": ["Ge 0.170 -2.756 1.348", "Ge -0.395 -2.193 -0.958", "Ge 1.692 -1.800 -2.165", "Ge 2.914 0.101 -1.231", "Ge 3.401 -0.462 1.097", "Ge 1.374 -0.904 2.383", "Ge -0.017 1.100 2.531", "Ge -1.817 1.134 0.889", "Ge -1.785 -0.193 -1.156", "Ge 1.742 2.261 -1.458", "F -2.693 -0.416 1.871", "O -3.751 -2.656 0.960", "O -1.013 2.809 -0.152", "O -2.700 3.367 -2.230", "H -1.076 -3.152 2.175", "H 1.093 -4.002 1.330", "H -1.154 -3.386 -1.603", "H 2.562 -3.085 -2.117", "H 1.371 -1.558 -3.665", "H 4.299 0.106 -1.954", "H 4.317 -1.713 1.184", "H 4.186 0.687 1.786", "H 1.774 -1.312 3.829", "H -0.656 1.163 3.943", "H 0.867 2.363 2.387", "H -3.064 1.990 1.194", "H -3.242 -0.599 -1.491", "H -1.277 0.655 -2.347", "H 2.914 3.240 -1.067", "H 1.764 2.423 -3.025", "H -2.998 -3.257 0.857", "H -3.343 -1.816 1.287", "H 0.150 2.563 -0.668", "H -0.858 3.555 0.451", "H -2.089 3.195 -1.469", "H -2.661 2.548 -2.746"], "the products' complex": ["Ge 0.706 -2.473 1.571", "Ge 0.239 -2.193 -0.805", "Ge 2.333 -1.491 -1.845", "Ge 3.114 0.615 -0.892", "Ge 3.269 0.501 1.541", "Ge 1.202 -0.303 2.568", "Ge -0.648 1.288 2.390", "Ge -2.206 0.826 0.574", "Ge -1.499 -0.550 -1.312", "Ge 1.632 2.464 -1.452", "F -2.415 -1.105 1.652", "O -3.654 2.316 -2.593", "O -2.254 2.566 -0.310", "O -3.073 -3.394 0.680", "H -0.412 -3.228 2.323", "H 1.980 -3.354 1.697", "H -0.174 -3.562 -1.413", "H 3.427 -2.571 -1.638", "H 2.160 -1.322 -3.376", "H 4.515 0.944 -1.474", "H 4.427 -0.449 1.942", "H 3.638 1.902 2.095", "H 1.501 -0.507 4.080", "H -1.430 1.233 3.729", "H -0.076 2.727 2.290", "H -3.718 0.905 0.872", "H -2.728 -1.299 -1.889", "H -0.986 0.362 -2.458", "H 0.496 2.534 -0.415", "H 2.389 3.810 -1.393", "H -3.123 2.411 -1.753", "H -3.243 1.568 -3.050", "H 1.002 2.333 -2.854", "H -1.358 2.828 -0.571", "H -2.241 -3.830 0.445", "H -2.794 -2.504 1.046"], "held point 2": ["Ge 0.033 -2.877 1.047", "Ge -0.526 -2.350 -1.271", "Ge 1.547 -1.995 -2.515", "Ge 2.841 -0.106 -1.636", "Ge 3.363 -0.749 0.671", "Ge 1.341 -1.053 2.008", "Ge 0.039 1.018 2.060", "Ge -2.013 0.767 0.750", "Ge -1.924 -0.346 -1.426", "Ge 1.692 2.116 -1.809", "F -2.892 -0.521 1.760", "O -3.917 -2.822 0.636", "O -1.309 3.651 -1.026", "O -1.351 4.414 1.715", "H -1.224 -3.183 1.895", "H 0.897 -4.165 1.061", "H -1.337 -3.527 -1.879", "H 2.349 -3.327 -2.484", "H 1.173 -1.773 -4.007", "H 4.223 -0.254 -2.368", "H 4.180 -2.068 0.757", "H 4.241 0.328 1.369", "H 1.704 -1.404 3.477", "H -0.405 1.364 3.503", "H 0.851 2.215 1.525", "H -3.038 1.919 0.886", "H -3.379 -0.695 -1.821", "H -1.377 0.640 -2.478", "H 3.021 2.906 -1.370", "H 2.019 2.240 -3.378", "H -3.133 -3.349 0.419", "H -3.547 -2.008 1.033", "H -0.469 3.157 -1.178", "H -1.280 3.910 -0.080", "H -1.921 3.724 2.092", "H -0.470 4.204 2.062"], "intermediate 2": ["Ge 0.464 -2.877 1.046", "Ge 0.297 -2.609 -1.375", "Ge 2.420 -1.725 -2.202", "Ge 2.955 0.472 -1.257", "Ge 3.054 0.104 1.166", "Ge 0.937 -0.714 2.075", "Ge -0.822 0.931 1.646", "Ge -2.363 0.144 -0.078", "Ge -1.573 -1.154 -1.987", "Ge 1.341 2.245 -1.969", "F -2.913 -1.422 0.921", "O -2.456 -1.928 3.524", "O -1.973 2.116 -1.364", "O -2.472 4.148 0.441", "H -0.790 -3.558 1.641", "H 1.657 -3.824 1.350", "H 0.025 -3.999 -2.016", "H 3.513 -2.788 -1.893", "H 2.340 -1.658 -3.753", "H 4.461 0.677 -1.649", "H 4.164 -0.912 1.558", "H 3.419 1.420 1.908", "H 1.052 -0.896 3.614", "H -1.645 1.187 2.934", "H -0.193 2.282 1.239", "H -3.790 0.728 -0.111", "H -2.765 -2.022 -2.466", "H -1.187 -0.225 -3.159", "H 2.235 3.431 -1.365", "H 1.983 2.355 -3.434", "H -2.607 -1.736 2.570", "H -1.550 -2.268 3.551", "H -1.000 2.170 -1.571", "H -2.149 2.887 -0.773", "H -1.792 3.972 1.111", "H -2.277 5.045 0.126"], "saddle 2": ["Ge 0.092 -2.728 1.462", "Ge -0.606 -2.535 -0.868", "Ge 1.408 -2.288 -2.228", "Ge 2.638 -0.255 -1.648", "Ge 3.244 -0.448 0.712", "Ge 1.282 -0.711 2.141", "Ge -0.124 1.282 2.003", "Ge -1.971 1.089 0.423", "Ge -2.075 -0.631 -1.298", "Ge 1.411 1.824 -2.154", "F -2.741 -0.360 1.764", "O -0.712 4.841 0.604", "O -1.337 2.506 -0.888", "O -3.847 -2.688 1.371", "H -1.092 -3.034 2.409", "H 1.061 -3.935 1.577", "H -1.352 -3.834 -1.283", "H 2.306 -3.540 -2.042", "H 1.007 -2.271 -3.728", "H 3.985 -0.341 -2.433", "H 4.190 -1.659 0.939", "H 4.038 0.803 1.175", "H 1.747 -0.871 3.615", "H -0.715 1.577 3.406", "H 0.777 2.496 1.652", "H -3.250 1.896 0.734", "H -3.539 -1.124 -1.413", "H -1.709 -0.025 -2.676", "H 2.549 2.882 -1.895", "H 1.426 1.782 -3.728", "H -0.159 5.462 0.105", "H -0.095 4.403 1.212", "H -0.167 2.191 -1.406", "H -1.154 3.350 -0.418", "H -3.104 -3.305 1.299", "H -3.413 -1.802 1.503"]}, "run_times": ["search by a learned potential (OrbMol-v2) plus a model of solvation (36 atoms): 1,007 s on 32 vCPUs (AMD EPYC).", "convergence of saddles, with the descents to their ends, by B3LYP-D4 in C-PCM water, in PySCF, 4 runs (36 atoms): 1,765 to 10,132 s each on 32 vCPUs (AMD EPYC, Intel Xeon).", "relaxation of the lowest candidates by B3LYP-D4 in C-PCM water, in PySCF, 5 runs (28 to 36 atoms): 1,438 to 4,809 s each on 32 vCPUs (AMD EPYC).", "vibrations by B3LYP-D4 in C-PCM water, in PySCF, 28 runs (26 to 36 atoms): 1,278 to 4,492 s each on 32 vCPUs (AMD EPYC, Intel Xeon).", "search by a learned potential (OrbMol-v2) plus a model of solvation, 3 runs (10 to 28 atoms): 34 to 460 s each on 16 vCPUs (AMD EPYC, Intel Xeon).", "relaxation of the lowest candidates by B3LYP-D4 in C-PCM water, in PySCF (26 atoms): 186 s on 16 vCPUs (AMD EPYC).", "relaxation of the lowest candidates by B3LYP-D4 in C-PCM water, in PySCF, 2 runs (2 to 10 atoms): 12 to 149 s each on 4 vCPUs (AMD EPYC, Intel Xeon).", "vibrations by B3LYP-D4 in C-PCM water, in PySCF, 2 runs (2 to 10 atoms): 7 to 75 s each on 4 vCPUs (AMD EPYC, Intel Xeon).", "search by a learned potential (OrbMol-v2) plus a model of solvation (2 atoms): 11 s on 4 vCPUs (AMD EPYC).", "def2-TZVPD single points in PySCF, in four functionals in SMD water, and in ωB97M-V also in C-PCM and a vacuum, 9 runs (28 to 36 atoms): 1,002 to 2,489 s each on 16 vCPUs (AMD EPYC, Intel Xeon).", "def2-TZVPD single points in PySCF, in four functionals in SMD water, and in ωB97M-V also in C-PCM and a vacuum (26 atoms): 1,118 s on 8 vCPUs (AMD EPYC).", "def2-TZVPD single points in PySCF, in four functionals in SMD water, and in ωB97M-V also in C-PCM and a vacuum, 2 runs (2 to 10 atoms): 11 to 136 s each on 4 vCPUs (AMD EPYC, Intel Xeon)."]}